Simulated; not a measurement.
{"formula": "RuIr3Cu2B3", "space_group": "Amm2", "property": "Bader charges", "method": {"name": "r²SCAN, with Bader's analysis of the density", "program": "our DFT code", "known_error": "In our tests on over 100 crystals, our DFT code's and VASP's mean charges of an element differed by 0.01 e in the median, and by about 0.3 e at most, in perchlorates, where our DFT code's match a calculation with all the electrons."}, "notes": ["Sites are numbered by element in the order of the structure's list, and are given only where an element's atoms differ by 0.05 e or more.", "A Bader charge is not an oxidation state: in a salt it's usually smaller, and in an alloy it also counts how the atoms share the space.", "Our own script averages the atoms' charges, and gives any maximum of the density on a bond between two like atoms of a non-metal or metalloid to those atoms.", "Electrons between the atoms, as in an electride, count as an atom's unless the density has a maximum there.", "The values leave out spin–orbit coupling."], "caution": "The crystal's structure or ground state is in some doubt; see the notes after the results.", "structure": {"cell": {"a": 2.811, "b": 2.823, "c": 25.291}, "sites": [["Ru", "2a", 0, 0, 0], ["Ir", "2a", 0, 0, 0.3997], ["Ir", "2b", 0.5, 0, 0.0999], ["Ir", "2b", 0.5, 0, 0.7001], ["Cu", "2a", 0, 0, 0.2715], ["Cu", "2b", 0.5, 0, 0.8276], ["B", "2a", 0, 0, 0.164], ["B", "2b", 0.5, 0, 0.5371], ["B", "2b", 0.5, 0, 0.9335]], "relaxed_in": "r²SCAN", "starting_structure": "a calculated one, made by putting other elements into a structure from the Materials Project or the Crystallography Open Database and relaxing it with the learned potential PET-OMat"}, "values": {"mean_charges_e": {"Ru": 0.1, "Ir": -0.34, "Cu": 0.17, "B": 0.19}, "charges_of_unlike_sites_e": {"Ir1": -0.42, "Ir2": -0.2, "Ir3": -0.39, "B1": 0.27, "B2": 0.11, "B3": 0.18}, "mean_basin_volumes_Å3": {"Ru": 13.0, "Ir": 15.6, "Cu": 10.9, "B": 6.3}}, "ground_state": {"method": "r²SCAN", "program": "our DFT code", "energy_above_hull_meV_per_atom": 19, "magnetic_order": "ferromagnetic", "kind_of_order_is_decided_in_this_method": false}, "notes_on_the_results": {"notes": ["The remaining notes are on the crystal's structure and ground state.", "The magnetic order is undecided, since the lowest states are too close to rank with confidence. DFT often gives a metal weak moments that the real one lacks, so this one's may not be real.", "The moments vanish in a run with spin–orbit coupling, so the magnetic order that is given may exist only without it."]}, "run_times": {"this_property": ["Our DFT code, r²SCAN single point with Bader charges (9 atoms, 864 k-points, spin-polarised): 61 s on 16 vCPUs (AMD EPYC)."]}}